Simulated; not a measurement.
{"formula": "K2NaIn3I6", "space_group": "C2/m", "property": "orbital make-up of the electronic states", "method": {"name": "r²SCAN+rVV10, with Löwdin's projections of the states", "program": "our DFT code", "known_error": "In our tests on 61 crystals, our DFT code and VASP agreed within 0.05 eV on a centre and 1 point on a share nine times in ten, but another choice of orbitals often changes a share by 10 to 60% of itself, and typically moves a centre by 0.1 eV, or by 0.3 for an early metal's d and 0.7 for a metal's p."}, "notes": ["Our DFT code projects the states on free atoms' orbitals, made orthogonal by Löwdin's method, and our own script averages over energy, so counts and shares are approximate.", "A shell's centre is the mean energy of the middle 80% of its filled states, over all its element's atoms, and its marks are the means around their 10% and 90% points. Its count includes its share of the bonds, so a formally empty shell has one too.", "Energies are from the valence-band top, and states are counted down to −17 eV. A shell may have gaps between its marks, so its centre is a mean and needn't be a level. Weight in a distant band can pull a mark far out, and the centre too.", "The shares of the highest filled and the lowest empty state are means over any states that are degenerate with them. Those within 0.3 eV can differ, since a flatter band nearby can outweigh that state.", "The rest of the states lies in shells that aren't named, such as most elements' outer s, or in no orbital, as between the atoms. Most metals' empty p shells aren't projected on, so their neighbours' counts and shares take in part of that weight.", "These states are calculated without spin–orbit coupling, which would split I 5p and In 5p.", "The remaining notes are on the crystal's structure and ground state.", "The gap of a halide in r²SCAN+rVV10 is typically 25 to 35% too narrow, by our tests."], "values": {"filled_shells": {"K 3p": {"electrons_per_atom": 6.0, "centre_eV": -13.53, "lower_mark_eV": -13.6, "upper_mark_eV": -13.4}, "In 5s": {"electrons_per_atom": 2.0, "centre_eV": -2.75, "lower_mark_eV": -4.3, "upper_mark_eV": -0.3}, "In 5p": {"electrons_per_atom": 1.0, "centre_eV": null, "lower_mark_eV": null, "upper_mark_eV": -1.8}, "I 5p": {"electrons_per_atom": 5.5, "centre_eV": -2.0, "lower_mark_eV": -3.3, "upper_mark_eV": -0.9}}, "shares_within_0.3_eV_of_the_valence_band_top_percent": {"I 5p": 60, "In 5s": 37, "In 5p": 1, "the rest": 3}, "shares_within_0.3_eV_of_the_conduction_band_bottom_percent": {"In 5p": 70, "I 5p": 8, "In 5s": 1, "the rest": 22}, "shares_of_the_highest_filled_state_percent": {"I 5p": 62, "In 5s": 35, "In 5p": 1, "the rest": 2}, "shares_of_the_lowest_empty_state_percent": {"In 5p": 65, "the rest": 35}}, "structure": {"cell": {"a": 21.272, "b": 4.844, "c": 9.764, "beta": 104.65}, "sites": [["K", "4i", 0.3375, 0, 0.6587], ["Na", "2a", 0, 0, 0], ["In", "2c", 0, 0, 0.5], ["In", "4i", 0.3298, 0, 0.148], ["I", "4i", 0.1524, 0, 0.0877], ["I", "4i", 0.1679, 0, 0.5967], ["I", "4i", 0.4933, 0, 0.2331]], "relaxed_in": "r²SCAN+rVV10", "starting_structure": "a calculated one from the Alexandria database"}, "ground_state": {"method": "r²SCAN+rVV10", "program": "our DFT code", "energy_above_hull_meV_per_atom": 48, "magnetic_order": "none"}, "notes_on_the_results": {"notes": ["Part of In 5p lies far down, among the s bands, which pull its lower mark down to −12.1 eV, and can pull its centre too, which comes out at −3.59 eV, so neither is given as a value.", "The highest energy at which K 3p holds most of the states is −13.45 eV, and the next band begins 1.05 eV above that."]}, "run_times": {"this_property": ["Our DFT code, r²SCAN+rVV10 single point with density of states (12 atoms, 108 k-points, 864-point k-mesh for the density of states): 87 s on 16 vCPUs (Intel Xeon)."]}}